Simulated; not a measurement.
{"formula": "SrMgP3O2N5", "space_group": "P2_1/c", "property": "point defect", "of": {"defect": "Pm on Sr's site"}, "method": {"name": "r²SCAN supercell at one k-point, searched from several starting structures in PBEsol, corrected for its size, and set against HSE06's band edges, with the 4f electrons of Pm held in the core, as many as Pm³⁺ has", "program": "VASP 6.6.1, with our DFT code for the band edges and the permittivity, and pydefect 0.10.1 for the correction", "known_error": "This sort of defect wasn't checked systematically, but donors' levels deeper than 0.1 eV were 0.4 eV from measured ones on average, and anion vacancies' 0.6 eV; any level at which the 4f shell of Pm gains or loses an electron is missing, and so is any charge that needs one; formation energies were 0.5 eV off for Schottky and Frenkel pairs, nearly all in halides, and a like calculation of neutral oxygen vacancies was 0.8 eV off."}, "notes": ["Charges from +1 to −3 were calculated, in a supercell of 96 atoms whose images lie 9.6 Å apart. There, at one mean-value k-point, away from Γ, VASP relaxed 21 defect structures with PBEsol, and then, with r²SCAN, the best at each charge that the defect held. A relaxation stops, often at its first step in the second functional, once it is predicted to gain under 4 meV more in the first or 8 meV in the second, and that gain is counted. One that runs out of steps may have up to 50 meV left. The size correction (after Kumagai and Oba) uses a static permittivity of 9.3 to 10.6 by axis.", "The remaining notes are on the crystal's structure and ground state.", "The gap in r²SCAN is typically 20 to 30% too narrow, by our tests."], "caution": "Some of these results are doubtful; see the notes after them.", "structure": {"cell": {"a": 6.942, "b": 6.622, "c": 13.954, "beta": 118.42}, "sites": [["Sr", "4e", 0.0188, 0.2457, 0.3935], ["Mg", "4e", 0.4797, 0.0065, 0.115], ["P", "4e", 0.2242, 0.2406, 0.7102], ["P", "4e", 0.2408, 0.7245, 0.9116], ["P", "4e", 0.4366, 0.5172, 0.1195], ["O", "4e", 0.2125, 0.0917, 0.1298], ["O", "4e", 0.2788, 0.55, 0.4502], ["N", "4e", 0.0142, 0.6997, 0.7992], ["N", "4e", 0.2295, 0.5822, 0.0029], ["N", "4e", 0.3243, 0.0239, 0.6971], ["N", "4e", 0.3911, 0.2046, 0.3381], ["N", "4e", 0.4478, 0.6889, 0.8898]], "relaxed_in": "r²SCAN", "starting_structure": "a calculated one from the Materials Project"}, "values": {"host_band_gap_eV": 5.62, "stable_charges": null, "transition_levels": [{"charges": "+1/0", "above_valence_band_eV": 4.35, "below_conduction_band_eV": 1.26}, {"charges": "0/-1", "above_valence_band_eV": null, "below_conduction_band_eV": null}, {"charges": "-1/-2", "above_valence_band_eV": null, "below_conduction_band_eV": null}, {"charges": "-2/-3", "above_valence_band_eV": 5.48, "below_conduction_band_eV": 0.14}], "formation_energy_with_fermi_level_at_valence_band_top_eV": {"+1": -2.1, "0": 2.26, "-1": null, "-2": 11.9, "-3": 17.37}, "formation_energy_with_fermi_level_in_mid_gap_eV": 0.71, "growth_for_these_energies": {"favours_the_defect": "most", "chemical_potentials_from_elements_at_0_K_eV": {"Pm": -3.75, "Sr": -3.46}, "in_equilibrium_with": ["N₂ gas at 1000 K and 1 bar", "solid Mg₄P₆ON₁₂ (structure by analogy)", "solid PmP₅ (structure by analogy)", "solid Pm₂P₃N₇ (structure by analogy)", "solid PmPO₄ (structure by analogy)"]}, "unpaired_electrons_outside_4f_shells": {"+1": 0, "0": 1, "-1": 0, "-2": 1, "-3": 0}, "capture_of_a_carrier": {"charge_before": 0, "captures": "hole", "zero_phonon_line_eV": 4.35, "relaxation_energy_eV": 0.97, "mean_phonon_energy_meV": 65, "huang_rhys_factor": null, "classical_barrier_to_nonradiative_capture_eV": 2.97, "emission_peak_if_radiative_eV": 3.39, "emission_width_at_300_K_eV": 0.64}}, "ground_state": {"method": "r²SCAN", "program": "our DFT code", "energy_above_hull_meV_per_atom": 0, "magnetic_order": "none"}, "notes_on_the_results": {"notes": ["Aligned by the mean electrostatic potential, HSE06's valence-band top lies 0.65 eV below r²SCAN's, and its conduction-band bottom 0.20 eV above r²SCAN's, whose gap is 4.77 eV with the supercell's settings. Unless it is said below, a deep level stays put while those edges move, so its depth changes by that edge's shift.", "At a charge of +1, it has 6 N at 2.48 to 3.01 Å and 3 O at 2.56 to 3.16 Å, where Sr had 3 O at 2.57 to 3.10 Å and 5 N at 2.61 to 3.04 Å. At a charge of 0, with one unpaired electron and 86% of the atoms' spin on one Pm, it has 4 N at 2.61 to 2.78 Å and 3 O at 2.62 to 3.04 Å, where Sr had 3 O at 2.57 to 3.10 Å and 5 N at 2.61 to 3.04 Å (of which 1 N is now 3.29 Å away). At a charge of −2, with one unpaired electron and 85% of the atoms' spin on one Pm, it has 2 O at 2.60 to 2.68 Å and 4 N at 2.60 to 2.94 Å, where Sr had 3 O at 2.57 to 3.10 Å and 5 N at 2.61 to 3.04 Å (of which 1 O is now 3.38 Å away and 1 N is now 3.31 Å away), and lies 0.4 Å off the site, and one O atom has moved 0.8 Å away from the defect's site. At a charge of −3, it has 4 N at 2.49 to 2.92 Å, 2 O at 2.60 to 2.90 Å and 1 P at 2.79 Å, where Sr had 3 O at 2.57 to 3.10 Å and 5 N at 2.61 to 3.04 Å (of which 1 O is now 3.51 Å away and 1 N is now 3.49 Å away), and lies 0.4 Å off the site, and one O atom has moved 0.8 Å away from the defect's site.", "At a charge of 0 the defect can capture a hole from the valence-band top, which frees 4.35 eV. The atoms then move, by 4.4 amu^½ Å in mass-weighted distance, and give 0.97 eV to phonons, so the emission peaks at 3.39 eV. Of that relaxation, 0.30 eV is the correction for the cell's size, mostly for the ions' polarisation beyond it. The motion and its forces are only those within the cell. By the forces that set off that motion, the phonons' mean energy is 65 meV, and so the Huang–Rhys factor is 15. That makes the band 0.59 eV wide at half its height in the cold, and 0.64 eV at 300 K. The two states' parabolas cross 3.0 eV up, which is the classical barrier to capture without light. Any error in HSE06's gap passes into these energies. Stiff modes rule the phonons' mean energy, and far softer ones the atoms' motion, so that Huang–Rhys factor can't be trusted. This isn't the light of a transition within Pm's own d or f shells, which wasn't calculated. The hole is taken from its band's edge, though by this method it first traps itself in this crystal, by 0.43 eV, which would lower the zero-phonon line by as much. In our tests in GaN, this method's emission peaks were 0.15 to 0.9 eV too low.", "The 4f electrons of Pm are held in the core, so any band edge, level or trapping that they would bring is left out. That near the conduction-band bottom, and at so high a charge, (−2/−3) may not lie in the gap at all, given the error of the correction for the cell's size.", "The closed shell at a charge of −1 came out unstable beside a stable open one, from whose structure it wasn't started. So a lower form or spin of it may have been missed, and its energy and levels aren't settled.", "These numbers aren't settled, and are only for information. The charges that came out stable are +1, 0, −2 and −3. With the Fermi level at the valence-band top, the formation energy came out at 7.20 eV at a charge of −1. Counted from the valence-band top, the runs put the level (0/−2) at 4.82 eV.", "N₂ and O₂ are taken as no richer than at 1000 K and 1 bar, and all else is at 0 K. With the Fermi level less than 2.10 eV above the valence-band top its energy is below zero, so it would form until it had pushed the Fermi level back.", "The level (−2/−3) lies inside r²SCAN's own conduction band, and would leave the gap if it moved with that edge to HSE06's. By this method, the last electron at a charge of −3 is bound hardly more deeply, if at all, than one that traps itself in the perfect crystal, which gains 0.66 eV with its self-interaction avoided. So it may belong or pass to the host, and that charge may not be stable. Its structure at a charge of −1 isn't described here, and may differ by bonds that are broken or made. Only the nearest neighbours are listed, so longer bonds may be left out. HSE06 often makes so wide a gap too narrow, by a few tenths of an eV or, in the widest, by over 2 eV, so levels may lie further from one edge or both than is given, and one just inside the true gap may be missed. The edges' error also passes into the formation energies of charged states, and of those with a shallow or localised carrier."]}, "run_times": {"this_property": ["Our DFT code, r²SCAN single point (48 atoms, 18 k-points): 12 s on 16 vCPUs (Intel Xeon).", "Our DFT code, HSE06 single point with band energies (48 atoms, 8 k-points, bands at 1 k-point): 92 s on 16 vCPUs (AMD EPYC).", "Our DFT code, r²SCAN single point with band energies (48 atoms, 36 k-points, bands at 4 k-points): 18 s on 16 vCPUs (Intel Xeon).", "Our DFT code, r²SCAN DFPT Γ-point phonons, permittivity and Born charges with their ground state (48 atoms, 18 k-points, further k-points of its own for the field's response): 2.3 min on 16 vCPUs (AMD EPYC).", "pydefect, finite-size charge corrections, 24 runs: 1 to 4 s each on 4 vCPUs (AMD EPYC), summing to 52 s.", "Its runs, timed or not, include those on the perfect crystal, and any on an element, but not those behind its hull of competing phases."]}}